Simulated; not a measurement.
{"film": "amorphous In₂O₃", "defect": "one added H", "method": "Plane-wave PAW DFT in VASP 6.6.1, with the potentials In_d, Ga_d_GW, Zn, O and H, at 450 eV, in a periodic amorphous cell of about 72 metal atoms, made self-consistent at the one k-point (¼, ¼, ¼). Each run begins with a rough one in PBEsol, which in a charged cell gives a BRMIX warning, as it starts from neutral atoms. Every run is a single point at a structure that r²SCAN relaxed in our DFT code, in a cell that a learned potential had quenched. A defect's structure is a minimum from a search about one site. It needn't be the lowest there, nor its charge the stable one. The cell has one defect for about 100 O, and a uniform background cancels any charge. Its O are matched to the perfect film's by the least movement, which also names any vacant site, and a distance from the defect is from the nearest of that site and its H. r²SCAN and LAK are meta-GGAs, and HSE06 is a screened hybrid. A shift is a core electron's binding energy, as XPS sees it, less its element's mean in the perfect cell. An initial-state shift has no hole, and is that of the depth of r²SCAN's 1s level, for the metals too. A shift with the hole comes from the cost in total energy of taking an electron from one atom's O 1s, In 3d, Ga 2p or Zn 2p shell and out of the cell, while the valence electrons relax, without spin, and the atoms and the other core electrons are held. That cost less the 1s level's depth is set against its mean over eight O, or two atoms of that metal, drawn at random from the perfect cell, and the difference is added to the initial-state shift. A defect's cell is aligned with the perfect one on the levels of the half of the atoms that lie furthest from the defect. The atoms described are any hydroxyl's O, the nearest metal to any H on metal and, where electrons are trapped, the nearby metal or pair of metals whose spheres gain most s electrons in r²SCAN. Beside an H, those must also match the metals that hold the electrons in our DFT code. If that leaves no O or no metal, the most changed one is added, which is that within 4 Å whose 1s level the defect moves most, up or down. In, Ga and Zn count as bonded to O within 2.65, 2.35 and 2.5 Å, and to H within 2.45, 2.2 and 2.25, and H to O within 1.3.", "film's_making": "The film is modelled by 7 cubic, periodic and stoichiometric cells of 180 atoms, with no surface and no hydrogen of their own. A learned potential cooled each from a melt, at 30 K/ps from 1,900 to 700 K, at no pressure. Most compositions were cooled more slowly, but those like this one then tend to crystallise. 5 more of this film's cells were dropped for beginning to crystallise. r²SCAN relaxed the cells to zero pressure, though a cube keeps a shear stress of about 1 GPa, and aged them: it put a vacancy (neutral, and +2) or a proton at each O, or a hydride beside each metal atom, relaxed, undid that and relaxed again, and kept any form that was over 0.04 eV lower with no O–O or metal–metal bond. A wider search can still find lower ones. A sputtered or ALD film isn't made so, and its structure may differ.", "known_errors": "An initial-state shift can have the wrong sign beside a defect: in our first 450 or so defects, r²SCAN's hole added 0.4 to 1.0 eV at a hydroxyl, and took 0.3 to 1.0 eV from a metal with trapped electrons, 0.2 ± 0.1 from a hydride's metal and 0.1 ± 0.2 from an O beside a vacancy. Beside a charged defect that was alone, with no free carriers, the shifts would be roughly 0.2 eV higher for each positive charge and lower for each negative one, which can be 100% of them, and that isn't added. The few drawn atoms leave the zero of the shifts with a hole unsure by about 0.04 eV, or 8% of a shift of 0.5 eV. In five defects' cells, a cutoff of 600 eV or four k-points moved r²SCAN's shifts by at most 0.01 eV, or 2% of their mean size. Between gases, such shifts were within about 5% of those of PySCF with all electrons, though each metal had only two or three gases. No larger cell was tried, and no second code has repeated a film.", "lab_check": "Against hydroxyls' measured O 1s shifts in eight crystalline hydroxides and oxyhydroxides, r²SCAN's were 14% (0.16 eV) off on average, mostly too small, which passes our bar of 25%. LAK's and HSE06's were 12% off. In amorphous InGaZnO₄, ZnGa₂O₄ and ZnAl₂O₄, seven separations of O 1s from a metal's line, less the same in that metal's own oxide, were 92% (0.23 eV) off in r²SCAN, which misses that bar, though the sources themselves scatter by 0.1 to 0.3 eV. The shifts of metal–metal bonds in GaSe and InSe had the right sign and were 33% too small, but are too few for a test. No shift at a vacancy or a hydride was checked.", "series": "XPS shifts: added H atoms in amorphous In₂O₃", "cell": {"name": "cell 2, site 152", "atoms_with_no_defect": "In72 O108", "side_Å": 13.55, "film's_density_g/cm³": 6.77}, "charge": "−1", "hydrogen_is": "H on metal", "atoms_within_4_Å_of_the_defect_or_described_below,_by_their_numbers_in_this_cell,_xyz_in_Å": "H 180: 0.00 0.00 0.00; In 18: -1.12 0.89 -1.15; In 43: -0.77 -0.14 1.83; O 83: 0.63 -1.69 1.73; O 82: 0.51 2.27 -1.13; O 124: -2.52 -0.24 0.65; In 11: 2.49 -1.08 0.80; O 158: 2.55 1.11 0.67; O 138: -0.55 1.99 2.00; O 151: -0.88 -2.46 -1.22; O 152: 0.00 0.10 -3.07; In 56: 1.10 2.86 0.76; O 125: 2.35 -1.75 -1.33; In 3: 0.59 -1.89 -2.58; O 112: -2.53 -0.21 -2.15; In 35: -2.88 -1.80 -0.85; O 120: -2.34 2.59 -0.68; In 14: -0.31 -3.64 0.36; In 42: 1.26 1.90 -3.06", "about_this_form": ["This form came from a search for H on metal, which usually isn't the lowest at this charge: in r²SCAN a hydroxyl beside a metal–metal bond is often lower."], "atoms": [{"line": "O 1s of atom 124", "is": "the most changed O within 4 Å", "neighbours_(and_how_many_O_each_metal_has)": "In at 2.12 Å (4 O), In at 2.16 Å (5 O), In at 2.19 Å (5 O), In at 2.55 Å (5 O)", "from_the_defect_Å": 2.62, "in_the_perfect_film": "In at 2.15 Å (4 O), In at 2.22 Å (5 O), In at 2.28 Å (5 O), In at 2.34 Å (5 O)", "moved_from_there_Å": 0.31, "initial-state_shift_in_r²SCAN_eV": -0.11, "of_which_the_change_from_the_perfect_film_eV": -0.56, "shift_with_the_hole_eV": {"r²SCAN": -0.21, "LAK": -0.21, "HSE06": -0.23}}, {"line": "In 3d of atom 18", "is": "the nearest metal to an H on metal", "neighbours": "O at 2.05, 2.14, 2.15, 2.35 and 2.55 Å; H at 1.84 Å; nearest metal In at 3.18 Å", "from_the_defect_Å": 1.84, "in_the_perfect_film": "O at 2.02, 2.03, 2.11, 2.22 and 2.47 Å; nearest metal In at 3.17 Å", "moved_from_there_Å": 0.2, "initial-state_shift_in_r²SCAN_eV": 0.2, "of_which_the_change_from_the_perfect_film_eV": -0.19, "shift_with_the_hole_eV": {"r²SCAN": -0.01, "LAK": -0.01, "HSE06": -0.03}}], "other_atoms_within_4_Å": {"columns": "the atom (and its neighbours), its distance from the defect in Å, its initial-state shift in r²SCAN, and the change in that from the perfect film, in eV", "rows": ["In 43 (4 O and 1 H, was 4 O) 1.99 0.25 -0.11", "O 83 (In4, was In3) 2.50 0.00 0.06", "O 82 (In3) 2.59 -0.53 -0.48", "In 11 (5 O) 2.83 0.66 0.24", "O 158 (In3) 2.86 -0.15 -0.12", "O 138 (In4) 2.87 0.63 -0.17", "O 151 (In3) 2.89 0.12 -0.01", "O 152 (In4) 3.07 0.22 0.01", "In 56 (6 O) 3.16 -0.21 -0.15", "O 125 (In4) 3.22 0.17 0.04", "In 3 (6 O) 3.26 0.35 0.08", "O 112 (In3) 3.33 -0.26 -0.17", "In 35 (5 O) 3.50 -0.13 -0.14", "O 120 (In4) 3.56 0.28 -0.07", "In 14 (5 O) 3.67 -0.23 0.03", "In 42 (5 O) 3.82 -0.28 -0.18"]}, "initial-state_shifts_in_r²SCAN_of_the_cell's_108_O": {"mean_change_from_the_perfect_film_of_the_10_within_4_Å_eV": -0.15, "greatest_eV": {"here": 0.89, "at_the_same_sites_in_the_perfect_film": 0.89}, "number_over_+0.8_eV": {"here": 1, "at_the_same_sites_in_the_perfect_film": 2}}, "rough_addition_to_the_shifts_beside_the_defect_if_it_were_alone,_with_no_background_or_free_carriers,_as_a_point_charge_in_the_film's_calculated_static_permittivity_eV": -0.15, "mean_seconds_for_one_hole_on_16_vCPUs,_with_the_last_two_starting_from_r²SCAN's_orbitals": {"the start in PBEsol": 278, "r²SCAN": 408, "LAK": 594, "HSE06": 2257}, "run_times": ["r²SCAN ground state, with core levels and field gradients, in VASP, 2 runs (180 to 181 atoms): 501 to 587 s each on 16 vCPUs (AMD EPYC, Intel Xeon).", "single points with a core hole in r²SCAN, then LAK, then HSE06, in VASP, 2 runs (181 atoms): 2,260 to 4,818 s each on 16 vCPUs (AMD EPYC, Intel Xeon).", "LAK ground state, with core levels and field gradients, in VASP (181 atoms): 1,068 s on 16 vCPUs (AMD EPYC).", "HSE06 ground state, with core levels and field gradients, in VASP (181 atoms): 2,927 s on 16 vCPUs (AMD EPYC)."]}